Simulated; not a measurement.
{"formula": "KC2O2N5", "space_group": "P-1", "property": "elastic stiffness", "method": {"name": "r²SCAN, from the stresses under strains of about 1% with the atoms relaxed, at 0 K", "program": "dft", "known_error": "In our tests of r²SCAN on semiconductors and insulators without moments, the bulk modulus was typically 6% from the measured one (167 crystals), and the shear modulus 4%, mostly too high (57)."}, "notes": ["The constants are the independent ones, in Voigt's notation, with x along a and y in the plane of a and b.", "The first three moduli are a polycrystal's, as Hill's means of Reuss's and Voigt's bounds, and they give the sound speeds and the Debye temperature. The hydrostatic bulk modulus is a single crystal's, in the limit of zero pressure. The minimum conductivity is Cahill's estimate of what vibrations alone would carry in the same solid fully disordered, at high temperature, and isn't the crystal's.", "An elastically stable crystal can still have unstable vibrations.", "The remaining notes are on the crystal's structure and ground state.", "The gap in r²SCAN is typically 20 to 30% too narrow, by our tests."], "caution": "Some of these results are doubtful; see the notes after them.", "structure": {"cell": {"a": 7.216, "b": 7.275, "c": 11.569, "alpha": 89.17, "beta": 73.1, "gamma": 64.59}, "sites": [["K", "2i", 0.0435, 0.4443, 0.1857], ["K", "2i", 0.348, 0.3284, 0.4481], ["C", "2i", 0.1064, 0.9255, 0.2928], ["C", "2i", 0.2996, 0.9335, 0.9945], ["C", "2i", 0.312, 0.804, 0.2023], ["C", "2i", 0.397, 0.7967, 0.0732], ["O", "2i", 0.0353, 0.652, 0.3791], ["O", "2i", 0.3553, 0.4517, 0.8746], ["O", "2i", 0.4448, 0.2359, 0.2005], ["O", "2i", 0.5061, 0.4008, 0.6687], ["N", "2i", 0.0056, 0.8708, 0.684], ["N", "2i", 0.0076, 0.1579, 0.6288], ["N", "2i", 0.0956, 0.1906, 0.9276], ["N", "2i", 0.12, 0.1104, 0.029], ["N", "2i", 0.1844, 0.8328, 0.5929], ["N", "2i", 0.1893, 1.0039, 0.5578], ["N", "2i", 0.2523, 0.0726, 0.8306], ["N", "2i", 0.3838, 0.909, 0.8706], ["N", "2i", 0.4073, 0.3553, 0.9697], ["N", "2i", 0.4684, 0.6554, 0.2351]], "relaxed_in": "r²SCAN", "starting_structure": "a measured one from the Crystallography Open Database"}, "values": {"bulk_modulus_GPa": 17.5, "shear_modulus_GPa": 8.1, "young_modulus_GPa": 21.0, "poisson_ratio": 0.3, "elastically_stable": true, "elastic_constants_GPa": {"C11": 24.2, "C12": 14.1, "C13": 11.2, "C22": 37.6, "C23": 11.1, "C33": 38.0, "C44": 7.7, "C55": 8.7, "C66": 11.2, "C14": -1.4, "C15": -2.5, "C16": -1.3, "C24": -8.7, "C25": 0.1, "C26": -4.6, "C34": -0.6, "C35": -7.9, "C36": 1.6, "C45": 1.4, "C46": -1.4, "C56": -2.2}, "density_g_per_cm3": 2.11, "hydrostatic_bulk_modulus_GPa": 15.8, "bulk_modulus_bounds_GPa": [15.8, 19.2], "shear_modulus_bounds_GPa": [6.4, 9.7], "universal_anisotropy_index": 2.8, "bulk_over_shear_modulus": 2.16, "young_moduli_along_x_y_z_GPa": [16.8, 16.2, 24.4], "linear_compressibilities_along_x_y_z_per_TPa": [26.6, 19.9, 17.1], "longitudinal_sound_speed_km_per_s": 3.66, "transverse_sound_speed_km_per_s": 1.96, "mean_sound_speed_km_per_s": 2.19, "debye_temperature_K": 277, "minimum_lattice_thermal_conductivity_W_per_m_K": 0.76}, "ground_state": {"method": "r²SCAN", "program": "dft", "energy_above_hull_meV_per_atom": 669, "magnetic_order": "none"}, "notes_on_the_results": {"notes": ["The crystal is so anisotropic that its polycrystal's shear modulus, and what follows from that, is only a rough guide."]}, "run_times": {"this_property": ["r²SCAN relaxation in a fixed cell for the elastic constants, 13 runs (40 atoms, 48 k-points): from 34 s (5 steps) to 2.5 min (11 steps) on 16 vCPUs, summing to 15 min."]}}